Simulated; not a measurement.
{"material": "amorphous La₀.₆B₀.₄O₁.₅ on GaN", "family": "amorphous insulators on GaN and silicon carbide", "design": {"channel": "GaN", "host": "La", "guest": "B", "share": 0.4, "nitrogen": 0}, "what": "one periodic stack of amorphous La₀.₆B₀.₄O₁.₅ and GaN(0001), with two interfaces", "formula": "Ga120La25B17H18N120O72", "method": "Quenched from the melt with the learned potential PET-MAD, and partly relaxed in r²SCAN with the channel's inner planes held. The barriers use this stack's line-up, HSE06 edges for the channel, and dielectric-dependent PBE0 edges for the vibrating glass. The channel is two mirrored halves, whose backs are capped with hydrogen and face each other across a gap.", "check_against_measurements": {"summary": "Barriers for holes were compared with 18 photoemission values from three groups, mostly of simple oxides on GaN. A change of insulator within one group's values was 0.63 eV off, against 1.03 eV for predicting no change, but among the metal oxides alone it was hardly better than predicting no change. Barriers for electrons failed the same check (1.6 eV off, no better than no change), and oxynitrides, the interface's own dipole and the other properties are unchecked.", "properties": {"barrier for holes": {"bar": "missed, with an error in a change of 0.63 eV, where 0.5 was allowed and predicting no change gives 1.03", "least_change_taken_as_resolved": "0.65 eV"}}, "failed": {"barrier for electrons": "an error in a change of 1.63 eV, against a bar of 0.50 and 1.60 for predicting no change"}}, "known_limit": "Against 12 measured cases on GaN and SiC, ten of this method's conduction edges were within about 0.8 eV, as often high as low. MgO's was about 3 eV too low, and that of an oxide of Al and Ti 1.5 eV too high. So a change in the barrier for electrons between insulators was no better than predicting none.", "caveats": ["By our own rule, a cell is partly crystallised if its cations' strongest Bragg peak is over half a perfect crystal's. Glassy ones have 0.15 to 0.4 of it, and some lie between.", "The hybrid's gaps of these glasses can miss those of real films by about 2 eV either way. Silica's is 9.9 eV against a measured 8.9 (Afanas'ev and Stesmans, 2000), and MgO's barriers on GaN are 2.3 eV for holes and 0.1 for electrons, against a measured 1.2 and 2.8 (Supardan and colleagues, 2019)."], "against_photoemission": "This very pair wasn't compared. In the check's La₂O₃ on GaN, the barrier for holes is 0.97 eV below one group's measured value. This design may miss by another amount.", "quench_ps": 13.8, "partly_crystallised": false, "strongest_bragg_peak_of_the_cations": 0.231, "barriers_ev": {"electrons": 2.353, "holes": 0.897}, "r2scan_gap_at_one_k_point_ev": 2.432, "largest_force_left_ev_angstrom": 0.09, "structure_from_learned_potential": {"lattice_angstrom": [[9.567, 5.524, 0.0], [-9.567, 5.524, 0.0], [0.0, 0.0, 46.075]], "sites_fractional": [["Ga", 0.0028, 0.5081, 0.606], ["Ga", 0.1666, 0.837, 0.6115], ["Ga", 0.0093, 0.0095, 0.6126], ["Ga", 0.1578, 0.3383, 0.607], ["Ga", 0.328, 0.6669, 0.6074], ["Ga", 0.3428, 0.1753, 0.6114], ["Ga", 0.4952, 0.5029, 0.6091], ["Ga", 0.6735, 0.8336, 0.6063], ["Ga", 0.5047, 0.9991, 0.6092], ["Ga", 0.6756, 0.3387, 0.6076], ["Ga", 0.8335, 0.6698, 0.6057], ["Ga", 0.8258, 0.1621, 0.61], ["N", 0.1688, 0.6758, 0.5936], ["N", 0.337, 0.0037, 0.5974], ["N", 0.1741, 0.1747, 0.5965], ["N", 0.3295, 0.5019, 0.5943], ["N", 0.502, 0.8312, 0.5956], ["N", 0.5056, 0.3394, 0.5959], ["N", 0.6634, 0.6637, 0.5934], ["N", 0.84, 0.0042, 0.5957], ["N", 0.6646, 0.1659, 0.5947], ["N", 0.8375, 0.5069, 0.5932], ["N", 0.0031, 0.8406, 0.5962], ["N", 0.9879, 0.3321, 0.5943], ["Ga", 0.1671, 0.6686, 0.5519], ["Ga", 0.3336, 0.0006, 0.5537], ["Ga", 0.1678, 0.1671, 0.5534], ["Ga", 0.3332, 0.5002, 0.5522], ["Ga", 0.5, 0.833, 0.5525], ["Ga", 0.5003, 0.3338, 0.5531], ["Ga", 0.6657, 0.6655, 0.5516], ["Ga", 0.8357, 0.0015, 0.5529], ["Ga", 0.6667, 0.1664, 0.5524], ["Ga", 0.8337, 0.5007, 0.5514], ["Ga", 0.0016, 0.8355, 0.5532], ["Ga", 0.9977, 0.3326, 0.5521], ["N", 0.0, 0.5, 0.5387], ["N", 0.1667, 0.8333, 0.5387], ["N", 0.0, 0.0, 0.5387], ["N", 0.1667, 0.3333, 0.5387], ["N", 0.3333, 0.6667, 0.5387], ["N", 0.3333, 0.1667, 0.5387], ["N", 0.5, 0.5, 0.5387], ["N", 0.6667, 0.8333, 0.5387], ["N", 0.5, 0.0, 0.5387], ["N", 0.6667, 0.3333, 0.5387], ["N", 0.8333, 0.6667, 0.5387], ["N", 0.8333, 0.1667, 0.5387], ["Ga", 0.0, 0.5, 0.4962], ["Ga", 0.1667, 0.8333, 0.4962], ["Ga", 0.0, 0.0, 0.4962], ["Ga", 0.1667, 0.3333, 0.4962], ["Ga", 0.3333, 0.6667, 0.4962], ["Ga", 0.3333, 0.1667, 0.4962], ["Ga", 0.5, 0.5, 0.4962], ["Ga", 0.6667, 0.8333, 0.4962], ["Ga", 0.5, 0.0, 0.4962], ["Ga", 0.6667, 0.3333, 0.4962], ["Ga", 0.8333, 0.6667, 0.4962], ["Ga", 0.8333, 0.1667, 0.4962], ["N", 0.1667, 0.6667, 0.4823], ["N", 0.3333, 1.0, 0.4823], ["N", 0.1667, 0.1667, 0.4823], ["N", 0.3333, 0.5, 0.4823], ["N", 0.5, 0.8333, 0.4823], ["N", 0.5, 0.3333, 0.4823], ["N", 0.6667, 0.6667, 0.4823], ["N", 0.8333, 1.0, 0.4823], ["N", 0.6667, 0.1667, 0.4823], ["N", 0.8333, 0.5, 0.4823], ["N", 0.0, 0.8333, 0.4823], ["N", 1.0, 0.3333, 0.4823], ["Ga", 0.1667, 0.6667, 0.4398], ["Ga", 0.3333, 1.0, 0.4398], ["Ga", 0.1667, 0.1667, 0.4398], ["Ga", 0.3333, 0.5, 0.4398], ["Ga", 0.5, 0.8333, 0.4398], ["Ga", 0.5, 0.3333, 0.4398], ["Ga", 0.6667, 0.6667, 0.4398], ["Ga", 0.8333, 1.0, 0.4398], ["Ga", 0.6667, 0.1667, 0.4398], ["Ga", 0.8333, 0.5, 0.4398], ["Ga", 0.0, 0.8333, 0.4398], ["Ga", 1.0, 0.3333, 0.4398], ["N", 0.0, 0.5, 0.426], ["N", 0.1667, 0.8333, 0.426], ["N", 0.0, 0.0, 0.426], ["N", 0.1667, 0.3333, 0.426], ["N", 0.3333, 0.6667, 0.426], ["N", 0.3333, 0.1667, 0.426], ["N", 0.5, 0.5, 0.426], ["N", 0.6667, 0.8333, 0.426], ["N", 0.5, 0.0, 0.426], ["N", 0.6667, 0.3333, 0.426], ["N", 0.8333, 0.6667, 0.426], ["N", 0.8333, 0.1667, 0.426], ["Ga", 0.0, 0.5, 0.3835], ["Ga", 0.1667, 0.8333, 0.3835], ["Ga", 0.0, 0.0, 0.3835], ["Ga", 0.1667, 0.3333, 0.3835], ["Ga", 0.3333, 0.6667, 0.3835], ["Ga", 0.3333, 0.1667, 0.3835], ["Ga", 0.5, 0.5, 0.3835], ["Ga", 0.6667, 0.8333, 0.3835], ["Ga", 0.5, 0.0, 0.3835], ["Ga", 0.6667, 0.3333, 0.3835], ["Ga", 0.8333, 0.6667, 0.3835], ["Ga", 0.8333, 0.1667, 0.3835], ["N", 0.1667, 0.6667, 0.3696], ["N", 0.3333, 1.0, 0.3696], ["N", 0.1667, 0.1667, 0.3696], ["N", 0.3333, 0.5, 0.3696], ["N", 0.5, 0.8333, 0.3696], ["N", 0.5, 0.3333, 0.3696], ["N", 0.6667, 0.6667, 0.3696], ["N", 0.8333, 1.0, 0.3696], ["N", 0.6667, 0.1667, 0.3696], ["N", 0.8333, 0.5, 0.3696], ["N", 0.0, 0.8333, 0.3696], ["N", 1.0, 0.3333, 0.3696], ["H", 0.3333, 1.0, 0.3474], ["H", 0.1667, 0.1667, 0.3474], ["H", 0.3333, 0.5, 0.3474], ["H", 0.5, 0.8333, 0.3474], ["H", 0.6667, 0.6667, 0.3474], ["H", 0.6667, 0.1667, 0.3474], ["H", 0.8333, 0.5, 0.3474], ["H", 0.0, 0.8333, 0.3474], ["H", 1.0, 0.3333, 0.3474], ["Ga", 0.0079, 0.4971, 0.0012], ["Ga", 0.1632, 0.827, 0.9975], ["Ga", 0.9948, 0.9961, 0.0005], ["Ga", 0.171, 0.3279, 0.0031], ["Ga", 0.3365, 0.6681, 0.0001], ["Ga", 0.3285, 0.1613, 0.0], ["Ga", 0.5045, 0.4945, 0.9989], ["Ga", 0.6602, 0.8304, 0.0014], ["Ga", 0.4988, 0.9946, 0.0008], ["Ga", 0.668, 0.3342, 0.0007], ["Ga", 0.8341, 0.6689, 0.0012], ["Ga", 0.8384, 0.1637, 0.0021], ["N", 0.1698, 0.6663, 0.0141], ["N", 0.3312, 0.9958, 0.0125], ["N", 0.1627, 0.1585, 0.0152], ["N", 0.3385, 0.4999, 0.0129], ["N", 0.4979, 0.8314, 0.016], ["N", 0.4976, 0.3264, 0.0141], ["N", 0.6646, 0.6645, 0.0139], ["N", 0.8286, 0.9939, 0.0151], ["N", 0.6688, 0.1659, 0.0125], ["N", 0.8383, 0.5003, 0.0134], ["N", 0.002, 0.8341, 0.0138], ["N", 0.0041, 0.3301, 0.015], ["Ga", 0.1677, 0.6676, 0.0563], ["Ga", 0.3324, 0.999, 0.0556], ["Ga", 0.1661, 0.1649, 0.0571], ["Ga", 0.3351, 0.5012, 0.0561], ["Ga", 0.4997, 0.833, 0.0573], ["Ga", 0.4993, 0.3324, 0.0564], ["Ga", 0.6661, 0.6663, 0.0564], ["Ga", 0.8329, 0.9988, 0.057], ["Ga", 0.6666, 0.1665, 0.0561], ["Ga", 0.8344, 0.5004, 0.0563], ["Ga", 0.0011, 0.8339, 0.0562], ["Ga", 0.0006, 0.3333, 0.0572], ["N", 0.0, 0.5, 0.0703], ["N", 0.1667, 0.8333, 0.0703], ["N", 0.0, 0.0, 0.0703], ["N", 0.1667, 0.3333, 0.0703], ["N", 0.3333, 0.6667, 0.0703], ["N", 0.3333, 0.1667, 0.0703], ["N", 0.5, 0.5, 0.0703], ["N", 0.6667, 0.8333, 0.0703], ["N", 0.5, 0.0, 0.0703], ["N", 0.6667, 0.3333, 0.0703], ["N", 0.8333, 0.6667, 0.0703], ["N", 0.8333, 0.1667, 0.0703], ["Ga", 0.0, 0.5, 0.1127], ["Ga", 0.1667, 0.8333, 0.1127], ["Ga", 0.0, 0.0, 0.1127], ["Ga", 0.1667, 0.3333, 0.1127], ["Ga", 0.3333, 0.6667, 0.1127], ["Ga", 0.3333, 0.1667, 0.1127], ["Ga", 0.5, 0.5, 0.1127], ["Ga", 0.6667, 0.8333, 0.1127], ["Ga", 0.5, 0.0, 0.1127], ["Ga", 0.6667, 0.3333, 0.1127], ["Ga", 0.8333, 0.6667, 0.1127], ["Ga", 0.8333, 0.1667, 0.1127], ["N", 0.1667, 0.6667, 0.1266], ["N", 0.3333, 1.0, 0.1266], ["N", 0.1667, 0.1667, 0.1266], ["N", 0.3333, 0.5, 0.1266], ["N", 0.5, 0.8333, 0.1266], ["N", 0.5, 0.3333, 0.1266], ["N", 0.6667, 0.6667, 0.1266], ["N", 0.8333, 1.0, 0.1266], ["N", 0.6667, 0.1667, 0.1266], ["N", 0.8333, 0.5, 0.1266], ["N", 0.0, 0.8333, 0.1266], ["N", 1.0, 0.3333, 0.1266], ["Ga", 0.1667, 0.6667, 0.1691], ["Ga", 0.3333, 1.0, 0.1691], ["Ga", 0.1667, 0.1667, 0.1691], ["Ga", 0.3333, 0.5, 0.1691], ["Ga", 0.5, 0.8333, 0.1691], ["Ga", 0.5, 0.3333, 0.1691], ["Ga", 0.6667, 0.6667, 0.1691], ["Ga", 0.8333, 1.0, 0.1691], ["Ga", 0.6667, 0.1667, 0.1691], ["Ga", 0.8333, 0.5, 0.1691], ["Ga", 0.0, 0.8333, 0.1691], ["Ga", 1.0, 0.3333, 0.1691], ["N", 0.0, 0.5, 0.183], ["N", 0.1667, 0.8333, 0.183], ["N", 0.0, 0.0, 0.183], ["N", 0.1667, 0.3333, 0.183], ["N", 0.3333, 0.6667, 0.183], ["N", 0.3333, 0.1667, 0.183], ["N", 0.5, 0.5, 0.183], ["N", 0.6667, 0.8333, 0.183], ["N", 0.5, 0.0, 0.183], ["N", 0.6667, 0.3333, 0.183], ["N", 0.8333, 0.6667, 0.183], ["N", 0.8333, 0.1667, 0.183], ["Ga", 0.0, 0.5, 0.2255], ["Ga", 0.1667, 0.8333, 0.2255], ["Ga", 0.0, 0.0, 0.2255], ["Ga", 0.1667, 0.3333, 0.2255], ["Ga", 0.3333, 0.6667, 0.2255], ["Ga", 0.3333, 0.1667, 0.2255], ["Ga", 0.5, 0.5, 0.2255], ["Ga", 0.6667, 0.8333, 0.2255], ["Ga", 0.5, 0.0, 0.2255], ["Ga", 0.6667, 0.3333, 0.2255], ["Ga", 0.8333, 0.6667, 0.2255], ["Ga", 0.8333, 0.1667, 0.2255], ["N", 0.1667, 0.6667, 0.2394], ["N", 0.3333, 1.0, 0.2394], ["N", 0.1667, 0.1667, 0.2394], ["N", 0.3333, 0.5, 0.2394], ["N", 0.5, 0.8333, 0.2394], ["N", 0.5, 0.3333, 0.2394], ["N", 0.6667, 0.6667, 0.2394], ["N", 0.8333, 1.0, 0.2394], ["N", 0.6667, 0.1667, 0.2394], ["N", 0.8333, 0.5, 0.2394], ["N", 0.0, 0.8333, 0.2394], ["N", 1.0, 0.3333, 0.2394], ["H", 0.3333, 1.0, 0.2615], ["H", 0.1667, 0.1667, 0.2615], ["H", 0.3333, 0.5, 0.2615], ["H", 0.5, 0.8333, 0.2615], ["H", 0.6667, 0.6667, 0.2615], ["H", 0.6667, 0.1667, 0.2615], ["H", 0.8333, 0.5, 0.2615], ["H", 0.0, 0.8333, 0.2615], ["H", 1.0, 0.3333, 0.2615], ["O", 0.0385, 0.0385, 0.6521], ["O", 0.3156, 0.6344, 0.8945], ["O", 0.7851, 0.1284, 0.6509], ["O", 0.5241, 0.9774, 0.6495], ["O", 0.8938, 0.6674, 0.7789], ["B", 0.1603, 0.5952, 0.6603], ["O", 0.3755, 0.281, 0.7959], ["La", 0.7106, 0.4037, 0.7492], ["O", 0.5389, 0.4772, 0.9598], ["O", 0.8698, 0.1639, 0.9621], ["O", 0.7275, 0.3639, 0.6458], ["O", 0.6999, 0.8127, 0.6458], ["O", 0.2632, 0.706, 0.7485], ["La", 0.1845, 0.3185, 0.8078], ["O", 0.477, 0.507, 0.6493], ["O", 0.0426, 0.0541, 0.8113], ["La", 0.8939, 0.3453, 0.6773], ["La", 0.9922, 0.7287, 0.6899], ["La", 0.7055, 0.1663, 0.9247], ["O", 0.1272, 0.8652, 0.7829], ["O", 0.012, 0.2566, 0.7697], ["O", 0.3686, 0.4894, 0.7086], ["O", 0.2977, 0.156, 0.9598], ["La", 0.1751, 0.4547, 0.9289], ["O", 0.8365, 0.2671, 0.742], ["La", 0.4365, 0.6898, 0.7841], ["O", 0.9039, 0.096, 0.845], ["La", 0.3037, 0.9233, 0.9217], ["B", 0.9034, 0.0741, 0.9474], ["O", 0.2647, 0.0408, 0.8761], ["B", 0.3513, 0.0095, 0.8592], ["O", 0.5501, 0.4565, 0.728], ["O", 0.6292, 0.1537, 0.6874], ["O", 0.3755, 0.1991, 0.6523], ["O", 0.2707, 0.3092, 0.8593], ["O", 0.2034, 0.3138, 0.9635], ["La", 0.613, 0.0316, 0.7365], ["B", 0.9002, 0.1916, 0.752], ["O", 0.8255, 0.4925, 0.7034], ["O", 0.971, 0.8918, 0.7183], ["O", 0.5407, 0.669, 0.7385], ["La", 0.2353, 0.2956, 0.6729], ["O", 0.8417, 0.0527, 0.7439], ["B", 0.505, 0.3989, 0.7987], ["La", 0.9409, 0.5929, 0.9349], ["O", 0.9568, 0.9997, 0.9607], ["O", 0.6254, 0.8348, 0.9613], ["O", 0.9465, 0.3809, 0.9051], ["O", 0.7947, 0.9469, 0.8041], ["La", 0.0823, 0.1031, 0.8771], ["O", 0.2839, 0.4703, 0.7694], ["O", 0.6806, 0.3594, 0.9602], ["La", 0.6113, 0.4295, 0.6751], ["La", 0.143, 0.4585, 0.7358], ["La", 0.8057, 0.5423, 0.8291], ["O", 0.6624, 0.9601, 0.6889], ["O", 0.4412, 0.1047, 0.8392], ["La", 0.8934, 0.0108, 0.69], ["O", 0.8127, 0.6679, 0.6463], ["O", 0.8701, 0.0522, 0.9185], ["O", 0.9358, 0.4532, 0.8562], ["B", 0.6277, 0.4401, 0.9467], ["O", 0.2384, 0.2487, 0.918], ["O", 0.3553, 0.8912, 0.8654], ["O", 0.0334, 0.5502, 0.6458], ["O", 0.8328, 0.6844, 0.9616], ["O", 0.5201, 0.1714, 0.7475], ["O", 0.5289, 0.7828, 0.8339], ["O", 0.1428, 0.5786, 0.6897], ["O", 0.4998, 0.1381, 0.9125], ["B", 0.7392, 0.7256, 0.6586], ["O", 0.6741, 0.4805, 0.919], ["B", 0.2848, 0.7951, 0.7263], ["La", 0.7572, 0.7811, 0.927], ["O", 0.5233, 0.529, 0.8043], ["B", 0.6493, 0.0578, 0.6684], ["B", 0.878, 0.3548, 0.8776], ["O", 0.1717, 0.8468, 0.6519], ["La", 0.4617, 0.5672, 0.8532], ["O", 0.0429, 0.2563, 0.7019], ["B", 0.0365, 0.7247, 0.7876], ["La", 0.4722, 0.2905, 0.884], ["La", 0.3726, 0.0663, 0.7873], ["B", 0.9125, 0.0308, 0.8199], ["O", 0.5465, 0.6791, 0.9002], ["O", 0.622, 0.3812, 0.7965], ["O", 0.3686, 0.6963, 0.9601], ["La", 0.6343, 0.0065, 0.8331], ["O", 0.4947, 0.9596, 0.9612], ["O", 0.2676, 0.5457, 0.8263], ["O", 0.1204, 0.3545, 0.6452], ["O", 0.7096, 0.6973, 0.6872], ["O", 0.4111, 0.8523, 0.7108], ["La", 0.4909, 0.7191, 0.6818], ["B", 0.45, 0.7192, 0.9042], ["La", 0.9311, 0.9005, 0.7671], ["O", 0.9566, 0.8477, 0.8961], ["O", 0.0417, 0.4895, 0.9618], ["B", 0.2482, 0.2345, 0.9473], ["O", 0.5184, 0.9639, 0.7875], ["O", 0.2918, 0.6562, 0.6479], ["La", 0.1722, 0.6626, 0.849], ["O", 0.1409, 0.8, 0.9582], ["O", 0.9871, 0.7493, 0.8519], ["O", 0.7497, 0.2357, 0.8752], ["O", 0.0863, 0.7284, 0.8959], ["O", 0.2001, 0.8462, 0.7176], ["B", 0.4868, 0.5371, 0.7271], ["La", 0.3589, 0.0057, 0.6785], ["B", 0.0095, 0.778, 0.8805], ["O", 0.0639, 0.6379, 0.8037], ["O", 0.4899, 0.8436, 0.9193], ["O", 0.6222, 0.4819, 0.8582], ["B", 0.4942, 0.8301, 0.9522]]}, "structure_after_r2scan": {"lattice_angstrom": [[9.567, 5.524, 0.0], [-9.567, 5.524, 0.0], [0.0, 0.0, 46.075]], "sites_fractional": [["Ga", 0.0036, 0.5073, 0.6064], ["Ga", 0.1664, 0.8355, 0.6114], ["Ga", 0.0087, 0.0079, 0.6117], ["Ga", 0.1591, 0.3379, 0.6066], ["Ga", 0.3295, 0.6665, 0.6073], ["Ga", 0.3432, 0.1725, 0.6112], ["Ga", 0.4963, 0.5012, 0.6091], ["Ga", 0.6724, 0.8313, 0.6064], ["Ga", 0.5043, 0.9988, 0.6089], ["Ga", 0.6757, 0.3379, 0.6077], ["Ga", 0.8337, 0.6686, 0.6056], ["Ga", 0.8251, 0.1601, 0.6098], ["N", 0.1692, 0.6744, 0.5936], ["N", 0.3364, 0.0018, 0.5969], ["N", 0.1749, 0.174, 0.5961], ["N", 0.3311, 0.5017, 0.594], ["N", 0.5026, 0.8311, 0.5953], ["N", 0.5057, 0.3375, 0.5956], ["N", 0.664, 0.6627, 0.5931], ["N", 0.8387, 0.0022, 0.5955], ["N", 0.665, 0.1654, 0.5945], ["N", 0.8386, 0.5061, 0.5932], ["N", 0.0031, 0.8392, 0.5958], ["N", 0.9879, 0.331, 0.5942], ["Ga", 0.1671, 0.6686, 0.552], ["Ga", 0.3335, 0.0003, 0.5537], ["Ga", 0.1682, 0.1672, 0.5534], ["Ga", 0.3336, 0.5003, 0.5522], ["Ga", 0.5002, 0.8331, 0.5526], ["Ga", 0.5003, 0.3337, 0.5532], ["Ga", 0.6657, 0.6654, 0.5517], ["Ga", 0.8353, 0.0012, 0.553], ["Ga", 0.6667, 0.1664, 0.5525], ["Ga", 0.8339, 0.5006, 0.5516], ["Ga", 0.0016, 0.8352, 0.5532], ["Ga", 0.9975, 0.3325, 0.5522], ["N", 0.0, 0.5, 0.5387], ["N", 0.1667, 0.8333, 0.5387], ["N", 0.0, 0.0, 0.5387], ["N", 0.1667, 0.3333, 0.5387], ["N", 0.3333, 0.6667, 0.5387], ["N", 0.3333, 0.1667, 0.5387], ["N", 0.5, 0.5, 0.5387], ["N", 0.6667, 0.8333, 0.5387], ["N", 0.5, 0.0, 0.5387], ["N", 0.6667, 0.3333, 0.5387], ["N", 0.8333, 0.6667, 0.5387], ["N", 0.8333, 0.1667, 0.5387], ["Ga", 0.0, 0.5, 0.4962], ["Ga", 0.1667, 0.8333, 0.4962], ["Ga", 0.0, 0.0, 0.4962], ["Ga", 0.1667, 0.3333, 0.4962], ["Ga", 0.3333, 0.6667, 0.4962], ["Ga", 0.3333, 0.1667, 0.4962], ["Ga", 0.5, 0.5, 0.4962], ["Ga", 0.6667, 0.8333, 0.4962], ["Ga", 0.5, 0.0, 0.4962], ["Ga", 0.6667, 0.3333, 0.4962], ["Ga", 0.8333, 0.6667, 0.4962], ["Ga", 0.8333, 0.1667, 0.4962], ["N", 0.1667, 0.6667, 0.4823], ["N", 0.3333, 1.0, 0.4823], ["N", 0.1667, 0.1667, 0.4823], ["N", 0.3333, 0.5, 0.4823], ["N", 0.5, 0.8333, 0.4823], ["N", 0.5, 0.3333, 0.4823], ["N", 0.6667, 0.6667, 0.4823], ["N", 0.8333, 1.0, 0.4823], ["N", 0.6667, 0.1667, 0.4823], ["N", 0.8333, 0.5, 0.4823], ["N", 0.0, 0.8333, 0.4823], ["N", 1.0, 0.3333, 0.4823], ["Ga", 0.1667, 0.6667, 0.4398], ["Ga", 0.3333, 1.0, 0.4398], ["Ga", 0.1667, 0.1667, 0.4398], ["Ga", 0.3333, 0.5, 0.4398], ["Ga", 0.5, 0.8333, 0.4398], ["Ga", 0.5, 0.3333, 0.4398], ["Ga", 0.6667, 0.6667, 0.4398], ["Ga", 0.8333, 1.0, 0.4398], ["Ga", 0.6667, 0.1667, 0.4398], ["Ga", 0.8333, 0.5, 0.4398], ["Ga", 0.0, 0.8333, 0.4398], ["Ga", 1.0, 0.3333, 0.4398], ["N", 0.0, 0.5, 0.426], ["N", 0.1667, 0.8333, 0.426], ["N", 0.0, 0.0, 0.426], ["N", 0.1667, 0.3333, 0.426], ["N", 0.3333, 0.6667, 0.426], ["N", 0.3333, 0.1667, 0.426], ["N", 0.5, 0.5, 0.426], ["N", 0.6667, 0.8333, 0.426], ["N", 0.5, 0.0, 0.426], ["N", 0.6667, 0.3333, 0.426], ["N", 0.8333, 0.6667, 0.426], ["N", 0.8333, 0.1667, 0.426], ["Ga", 0.0, 0.5, 0.3835], ["Ga", 0.1667, 0.8333, 0.3835], ["Ga", 0.0, 0.0, 0.3835], ["Ga", 0.1667, 0.3333, 0.3835], ["Ga", 0.3333, 0.6667, 0.3835], ["Ga", 0.3333, 0.1667, 0.3835], ["Ga", 0.5, 0.5, 0.3835], ["Ga", 0.6667, 0.8333, 0.3835], ["Ga", 0.5, 0.0, 0.3835], ["Ga", 0.6667, 0.3333, 0.3835], ["Ga", 0.8333, 0.6667, 0.3835], ["Ga", 0.8333, 0.1667, 0.3835], ["N", 0.1667, 0.6667, 0.3696], ["N", 0.3333, 1.0, 0.3696], ["N", 0.1667, 0.1667, 0.3696], ["N", 0.3333, 0.5, 0.3696], ["N", 0.5, 0.8333, 0.3696], ["N", 0.5, 0.3333, 0.3696], ["N", 0.6667, 0.6667, 0.3696], ["N", 0.8333, 1.0, 0.3696], ["N", 0.6667, 0.1667, 0.3696], ["N", 0.8333, 0.5, 0.3696], ["N", 0.0, 0.8333, 0.3696], ["N", 1.0, 0.3333, 0.3696], ["H", 0.3333, 1.0, 0.3474], ["H", 0.1667, 0.1667, 0.3474], ["H", 0.3333, 0.5, 0.3474], ["H", 0.5, 0.8333, 0.3474], ["H", 0.6667, 0.6667, 0.3474], ["H", 0.6667, 0.1667, 0.3474], ["H", 0.8333, 0.5, 0.3474], ["H", 0.0, 0.8333, 0.3474], ["H", 1.0, 0.3333, 0.3474], ["Ga", 0.006, 0.4973, 0.0009], ["Ga", 0.1612, 0.8268, 0.9988], ["Ga", 0.9926, 0.9962, 0.0002], ["Ga", 0.1703, 0.3289, 0.0029], ["Ga", 0.3344, 0.6677, 0.0003], ["Ga", 0.3259, 0.1616, 0.9996], ["Ga", 0.5032, 0.4949, 0.9981], ["Ga", 0.6571, 0.8301, 0.0003], ["Ga", 0.4973, 0.9948, 0.0014], ["Ga", 0.6669, 0.3353, 0.0003], ["Ga", 0.8326, 0.6699, 0.0009], ["Ga", 0.8379, 0.1649, 0.0025], ["N", 0.1681, 0.6656, 0.0146], ["N", 0.33, 0.9973, 0.0129], ["N", 0.1609, 0.1588, 0.0151], ["N", 0.3381, 0.5001, 0.0131], ["N", 0.4968, 0.8314, 0.0161], ["N", 0.4958, 0.3266, 0.0137], ["N", 0.6626, 0.665, 0.0137], ["N", 0.826, 0.9934, 0.0149], ["N", 0.668, 0.1669, 0.0127], ["N", 0.837, 0.5013, 0.0135], ["N", 0.9999, 0.835, 0.0142], ["N", 0.0038, 0.3312, 0.0152], ["Ga", 0.1674, 0.6672, 0.0564], ["Ga", 0.3322, 0.9995, 0.0557], ["Ga", 0.1658, 0.1649, 0.0569], ["Ga", 0.3353, 0.5012, 0.0559], ["Ga", 0.4998, 0.8329, 0.0572], ["Ga", 0.499, 0.3325, 0.0561], ["Ga", 0.6657, 0.6665, 0.056], ["Ga", 0.8322, 0.9983, 0.0568], ["Ga", 0.6665, 0.1668, 0.056], ["Ga", 0.8343, 0.5007, 0.0561], ["Ga", 0.0005, 0.834, 0.0562], ["Ga", 0.0008, 0.3337, 0.0571], ["N", 0.0, 0.5, 0.0703], ["N", 0.1667, 0.8333, 0.0703], ["N", 0.0, 0.0, 0.0703], ["N", 0.1667, 0.3333, 0.0703], ["N", 0.3333, 0.6667, 0.0703], ["N", 0.3333, 0.1667, 0.0703], ["N", 0.5, 0.5, 0.0703], ["N", 0.6667, 0.8333, 0.0703], ["N", 0.5, 0.0, 0.0703], ["N", 0.6667, 0.3333, 0.0703], ["N", 0.8333, 0.6667, 0.0703], ["N", 0.8333, 0.1667, 0.0703], ["Ga", 0.0, 0.5, 0.1127], ["Ga", 0.1667, 0.8333, 0.1127], ["Ga", 0.0, 0.0, 0.1127], ["Ga", 0.1667, 0.3333, 0.1127], ["Ga", 0.3333, 0.6667, 0.1127], ["Ga", 0.3333, 0.1667, 0.1127], ["Ga", 0.5, 0.5, 0.1127], ["Ga", 0.6667, 0.8333, 0.1127], ["Ga", 0.5, 0.0, 0.1127], ["Ga", 0.6667, 0.3333, 0.1127], ["Ga", 0.8333, 0.6667, 0.1127], ["Ga", 0.8333, 0.1667, 0.1127], ["N", 0.1667, 0.6667, 0.1266], ["N", 0.3333, 1.0, 0.1266], ["N", 0.1667, 0.1667, 0.1266], ["N", 0.3333, 0.5, 0.1266], ["N", 0.5, 0.8333, 0.1266], ["N", 0.5, 0.3333, 0.1266], ["N", 0.6667, 0.6667, 0.1266], ["N", 0.8333, 1.0, 0.1266], ["N", 0.6667, 0.1667, 0.1266], ["N", 0.8333, 0.5, 0.1266], ["N", 0.0, 0.8333, 0.1266], ["N", 1.0, 0.3333, 0.1266], ["Ga", 0.1667, 0.6667, 0.1691], ["Ga", 0.3333, 1.0, 0.1691], ["Ga", 0.1667, 0.1667, 0.1691], ["Ga", 0.3333, 0.5, 0.1691], ["Ga", 0.5, 0.8333, 0.1691], ["Ga", 0.5, 0.3333, 0.1691], ["Ga", 0.6667, 0.6667, 0.1691], ["Ga", 0.8333, 1.0, 0.1691], ["Ga", 0.6667, 0.1667, 0.1691], ["Ga", 0.8333, 0.5, 0.1691], ["Ga", 0.0, 0.8333, 0.1691], ["Ga", 1.0, 0.3333, 0.1691], ["N", 0.0, 0.5, 0.183], ["N", 0.1667, 0.8333, 0.183], ["N", 0.0, 0.0, 0.183], ["N", 0.1667, 0.3333, 0.183], ["N", 0.3333, 0.6667, 0.183], ["N", 0.3333, 0.1667, 0.183], ["N", 0.5, 0.5, 0.183], ["N", 0.6667, 0.8333, 0.183], ["N", 0.5, 0.0, 0.183], ["N", 0.6667, 0.3333, 0.183], ["N", 0.8333, 0.6667, 0.183], ["N", 0.8333, 0.1667, 0.183], ["Ga", 0.0, 0.5, 0.2255], ["Ga", 0.1667, 0.8333, 0.2255], ["Ga", 0.0, 0.0, 0.2255], ["Ga", 0.1667, 0.3333, 0.2255], ["Ga", 0.3333, 0.6667, 0.2255], ["Ga", 0.3333, 0.1667, 0.2255], ["Ga", 0.5, 0.5, 0.2255], ["Ga", 0.6667, 0.8333, 0.2255], ["Ga", 0.5, 0.0, 0.2255], ["Ga", 0.6667, 0.3333, 0.2255], ["Ga", 0.8333, 0.6667, 0.2255], ["Ga", 0.8333, 0.1667, 0.2255], ["N", 0.1667, 0.6667, 0.2394], ["N", 0.3333, 1.0, 0.2394], ["N", 0.1667, 0.1667, 0.2394], ["N", 0.3333, 0.5, 0.2394], ["N", 0.5, 0.8333, 0.2394], ["N", 0.5, 0.3333, 0.2394], ["N", 0.6667, 0.6667, 0.2394], ["N", 0.8333, 1.0, 0.2394], ["N", 0.6667, 0.1667, 0.2394], ["N", 0.8333, 0.5, 0.2394], ["N", 0.0, 0.8333, 0.2394], ["N", 1.0, 0.3333, 0.2394], ["H", 0.3333, 1.0, 0.2615], ["H", 0.1667, 0.1667, 0.2615], ["H", 0.3333, 0.5, 0.2615], ["H", 0.5, 0.8333, 0.2615], ["H", 0.6667, 0.6667, 0.2615], ["H", 0.6667, 0.1667, 0.2615], ["H", 0.8333, 0.5, 0.2615], ["H", 0.0, 0.8333, 0.2615], ["H", 1.0, 0.3333, 0.2615], ["O", 0.0356, 0.0375, 0.6508], ["O", 0.3225, 0.623, 0.8947], ["O", 0.7824, 0.1238, 0.6503], ["O", 0.5208, 0.9796, 0.6489], ["O", 0.9102, 0.7003, 0.7791], ["B", 0.1651, 0.5876, 0.6601], ["O", 0.3916, 0.2685, 0.7933], ["La", 0.7192, 0.396, 0.7501], ["O", 0.5361, 0.4755, 0.9591], ["O", 0.8704, 0.1681, 0.9627], ["O", 0.7264, 0.3624, 0.6457], ["O", 0.6927, 0.8034, 0.6457], ["O", 0.2474, 0.685, 0.7481], ["La", 0.2116, 0.3166, 0.807], ["O", 0.4808, 0.5016, 0.649], ["O", 0.0561, 0.0636, 0.819], ["La", 0.8959, 0.3404, 0.6765], ["La", 0.9867, 0.7233, 0.6903], ["La", 0.7041, 0.1674, 0.9259], ["O", 0.1473, 0.8855, 0.7814], ["O", 0.0281, 0.2163, 0.767], ["O", 0.3712, 0.462, 0.7075], ["O", 0.2847, 0.1477, 0.9594], ["La", 0.168, 0.4517, 0.9287], ["O", 0.8563, 0.2654, 0.7464], ["La", 0.4335, 0.679, 0.7831], ["O", 0.8875, 0.0678, 0.8504], ["La", 0.2978, 0.9439, 0.9259], ["B", 0.8957, 0.0725, 0.948], ["O", 0.2855, 0.0274, 0.874], ["B", 0.3688, 0.9978, 0.8562], ["O", 0.5622, 0.4543, 0.7295], ["O", 0.631, 0.1513, 0.6875], ["O", 0.3728, 0.1897, 0.6521], ["O", 0.2981, 0.3024, 0.8575], ["O", 0.2047, 0.3171, 0.9636], ["La", 0.6154, 0.0251, 0.7359], ["B", 0.9078, 0.1752, 0.752], ["O", 0.8292, 0.4849, 0.7037], ["O", 0.9775, 0.8955, 0.7171], ["O", 0.5283, 0.6554, 0.736], ["La", 0.2273, 0.2809, 0.6719], ["O", 0.8348, 0.0392, 0.7414], ["B", 0.513, 0.3935, 0.7983], ["La", 0.941, 0.5988, 0.9346], ["O", 0.9529, 0.0, 0.9607], ["O", 0.6183, 0.833, 0.9602], ["O", 0.9471, 0.3918, 0.9032], ["O", 0.8174, 0.9616, 0.8035], ["La", 0.1037, 0.0953, 0.8739], ["O", 0.2865, 0.4573, 0.7673], ["O", 0.6803, 0.3605, 0.9601], ["La", 0.6079, 0.4206, 0.6764], ["La", 0.1406, 0.44, 0.7351], ["La", 0.8191, 0.5838, 0.828], ["O", 0.6531, 0.951, 0.6876], ["O", 0.4684, 0.1043, 0.8386], ["La", 0.8835, 0.9978, 0.6884], ["O", 0.8121, 0.6647, 0.6459], ["O", 0.8502, 0.0436, 0.92], ["O", 0.9175, 0.4625, 0.8553], ["B", 0.6276, 0.441, 0.9462], ["O", 0.2064, 0.2288, 0.9183], ["O", 0.3674, 0.8743, 0.8558], ["O", 0.0373, 0.5483, 0.6462], ["O", 0.8294, 0.6862, 0.9617], ["O", 0.5328, 0.17, 0.7481], ["O", 0.5448, 0.7649, 0.8289], ["O", 0.1525, 0.5635, 0.6892], ["O", 0.5013, 0.1469, 0.9153], ["B", 0.7354, 0.7183, 0.6583], ["O", 0.6795, 0.485, 0.919], ["B", 0.2776, 0.7793, 0.7267], ["La", 0.7618, 0.7893, 0.9262], ["O", 0.5064, 0.5102, 0.805], ["B", 0.6458, 0.0538, 0.6681], ["B", 0.8674, 0.3692, 0.8777], ["O", 0.1709, 0.8448, 0.6515], ["La", 0.4625, 0.5632, 0.855], ["O", 0.0334, 0.2426, 0.6998], ["B", 0.0501, 0.7478, 0.7876], ["La", 0.5148, 0.2852, 0.8767], ["La", 0.3862, 0.0559, 0.7878], ["B", 0.9183, 0.0296, 0.8241], ["O", 0.5693, 0.7281, 0.8952], ["O", 0.6405, 0.3964, 0.7973], ["O", 0.3621, 0.6935, 0.9606], ["La", 0.6352, 0.9844, 0.8327], ["O", 0.488, 0.9589, 0.962], ["O", 0.2636, 0.5346, 0.8263], ["O", 0.1255, 0.3573, 0.6445], ["O", 0.7119, 0.6939, 0.6872], ["O", 0.408, 0.8406, 0.7127], ["La", 0.4846, 0.7047, 0.6836], ["B", 0.4523, 0.7309, 0.903], ["La", 0.9621, 0.9366, 0.7665], ["O", 0.9855, 0.855, 0.902], ["O", 0.0341, 0.4883, 0.9616], ["B", 0.2325, 0.2259, 0.9471], ["O", 0.5247, 0.9486, 0.7856], ["O", 0.2967, 0.6563, 0.6475], ["La", 0.1655, 0.6487, 0.8496], ["O", 0.1381, 0.8017, 0.9598], ["O", 0.005, 0.7723, 0.855], ["O", 0.7339, 0.2542, 0.8774], ["O", 0.1056, 0.7292, 0.8969], ["O", 0.1952, 0.8311, 0.7167], ["B", 0.4865, 0.5217, 0.7269], ["La", 0.3555, 0.9954, 0.679], ["B", 0.0317, 0.7873, 0.8837], ["O", 0.0731, 0.6613, 0.8047], ["O", 0.4691, 0.8428, 0.9199], ["O", 0.6413, 0.5072, 0.8587], ["B", 0.4841, 0.828, 0.9522]]}, "definitions": "The barrier for holes is the channel's valence edge less the insulator's, and that for electrons is the insulator's conduction edge less the channel's. By our own rule, the glass's valence edge passes over one filled level for every 20 anions, which in oxides usually puts it 0.2 to 0.7 eV under the highest, and with nitrogen can put it further. Its conduction edge passes over up to as many empty levels that are spread over fewer than ten atoms.", "run_times": ["r²SCAN and HSE06 on the channel's crystal (4 atoms): 11 s on 16 vCPUs (Intel Xeon).", "melt, quench and vibrations of the glass with PET-MAD, 6 runs (100 atoms): 2,052 to 2,520 s each on 4 vCPUs (AMD EPYC).", "r²SCAN relaxation of the glass in the DFT code, 6 runs (100 atoms): 241 to 827 s each on 16 vCPUs (AMD EPYC).", "levels of the glass in the DFT code, once with HSE06 and twice with dielectric-dependent PBE0, 6 runs (100 atoms): 228 to 467 s each on 16 vCPUs (AMD EPYC).", "melt and quench of the insulator on the channel with PET-MAD, 10 runs (282 atoms): 700 to 1,609 s each on 16 vCPUs (AMD EPYC, Intel Xeon).", "r²SCAN relaxation of the stack in the DFT code, 10 runs (372 atoms): 352 to 2,096 s each on 16 vCPUs (AMD EPYC, Intel Xeon)."]}